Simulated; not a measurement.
{"formula": "La3Cu2Ga4", "space_group": "C2/m", "property": "orbital make-up of the electronic states", "method": {"name": "r²SCAN, with Löwdin's projections of the states", "program": "our DFT code", "known_error": "In our tests on 61 crystals, our DFT code and VASP agreed within 0.05 eV on a centre and 1 point on a share nine times in ten, but another choice of orbitals often changes a share by 10 to 60% of itself, and typically moves a centre by 0.1 eV, or by 0.3 for an early metal's d and 0.7 for a metal's p."}, "notes": ["Our DFT code projects the states on free atoms' orbitals, made orthogonal by Löwdin's method, and our own script averages over energy, so counts and shares are approximate.", "A shell's centre is the mean energy of the middle 80% of its filled states, over all its element's atoms, and its marks are the means around their 10% and 90% points. Its count includes its share of the bonds, so a formally empty shell has one too.", "Energies are from the Fermi level, and states are counted down to −12 eV, or −17 for La 5d, Ga 4s and Ga 4p. A shell may have gaps between its marks, so its centre is a mean and needn't be a level. Weight in a distant band can pull a mark far out, and the centre too.", "Densities of states are of both spins, and are converged to about 5%, except beside narrow peaks and in dips. Those at the Fermi level are averaged over about 0.1 eV, so beside a steep edge they take in its tail.", "The rest of the states lies in shells that aren't named, such as most elements' outer s, or in no orbital, as between the atoms. Most metals' empty p shells aren't projected on, so their neighbours' counts and shares take in part of that weight.", "The d shell of La is wide enough to take in part of the neighbours' states, so its weight in the filled states and at the Fermi level can be too high.", "The f shell of La is empty in the free atom, so its count is mixed in from other states, and its weight in the filled states and at the Fermi level depends much on the projection."], "caution": "The crystal's structure or ground state is in some doubt; see the notes after the results.", "structure": {"cell": {"a": 10.945, "b": 4.457, "c": 8.649, "beta": 105.13}, "sites": [["La", "2a", 0, 0, 0], ["La", "4i", 0.3642, 0, 0.318], ["Cu", "4i", 0.3397, 0, 0.6746], ["Ga", "4i", 0.0977, 0, 0.4107], ["Ga", "4i", 0.2775, 0, 0.9316]], "relaxed_in": "r²SCAN", "starting_structure": "a calculated one from the Alexandria database"}, "values": {"filled_shells": {"La 5d": {"electrons_per_atom": 2.1, "centre_eV": -2.01, "lower_mark_eV": -6.2, "upper_mark_eV": -0.2}, "La 4f": {"electrons_per_atom": 0.1, "centre_eV": -1.28, "lower_mark_eV": -4.1, "upper_mark_eV": -0.1}, "Cu 3d": {"electrons_per_atom": 9.7, "centre_eV": -2.95, "lower_mark_eV": -3.3, "upper_mark_eV": -2.4}, "Ga 4s": {"electrons_per_atom": 1.2, "centre_eV": -6.05, "lower_mark_eV": -7.6, "upper_mark_eV": -2.5}, "Ga 4p": {"electrons_per_atom": 2.3, "centre_eV": -1.79, "lower_mark_eV": -5.4, "upper_mark_eV": -0.2}}, "states_at_the_fermi_level_per_eV_per_atom": 0.64, "mean_states_per_eV_per_atom_in_ranges_from_the_fermi_level": {"−1.5 to 0 eV": 0.75, "−0.3 to 0 eV": 0.94, "0 to 0.3 eV": 0.51, "0 to 1.5 eV": 0.51}, "shares_at_the_fermi_level_percent": {"Ga 4p": 42, "La 5d": 41, "Cu 3d": 5, "La 4f": 5, "Ga 4s": 2, "the rest": 6}, "states_at_the_fermi_level_per_eV_per_atom_of_its_element": {"La 5d": 0.79, "La 4f": 0.087, "Cu 3d": 0.13, "Ga 4s": 0.025, "Ga 4p": 0.6}}, "ground_state": {"method": "r²SCAN", "program": "our DFT code", "energy_above_hull_meV_per_atom": 49, "magnetic_order": "none"}, "notes_on_the_results": {"notes": ["Within 1.5 eV of the Fermi level the density of states, per eV and atom and averaged over about 0.1 eV, is highest (1.08) at −0.35 eV. It stays above half of that from −1.48 to +0.08 eV. Within 1.5 eV of the Fermi level it is lowest (0.37) at the upper end of that range.", "The remaining notes are on the crystal's structure and ground state.", "Started from a learned potential's guess instead, DFT relaxes the crystal into another form, with space group C2/m and 22.36 Å³ per atom, which is 20 meV per atom lower.", "Another structure of this formula, one built by analogy with a form of Dy₃Cu₂Ga₄, in space group Cm, lies 20 meV per atom below the crystal."]}, "run_times": {"this_property": ["Our DFT code, r²SCAN single point with density of states (9 atoms, 405 k-points, 2,048-point k-mesh for the density of states): 1.7 min on 16 vCPUs (Intel Xeon)."]}}